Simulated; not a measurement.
{"formula": "Pd5Cu2Au5", "space_group": "C2/m", "property": "Bader charges", "method": {"name": "r²SCAN, with Bader's analysis of the density", "program": "our DFT code", "known_error": "In our tests on over 100 crystals, our DFT code's and VASP's mean charges of an element differed by 0.01 e in the median, and by about 0.3 e at most, in perchlorates, where our DFT code's match a calculation with all the electrons."}, "notes": ["Sites are numbered by element in the order of the structure's list, and are given only where an element's atoms differ by 0.05 e or more.", "A Bader charge is not an oxidation state: in a salt it's usually smaller, and in an alloy it also counts how the atoms share the space.", "Our own script averages the atoms' charges, and gives any maximum of the density on a bond between two like atoms of a non-metal or metalloid to those atoms.", "Electrons between the atoms, as in an electride, count as an atom's unless the density has a maximum there.", "The values leave out spin–orbit coupling."], "structure": {"cell": {"a": 11.872, "b": 3.936, "c": 8.882, "beta": 116.54}, "sites": [["Pd", "2a", 0, 0, 0], ["Pd", "4i", 0.165, 0, 0.501], ["Pd", "4i", 0.2541, 0, 0.2516], ["Cu", "4i", 0.0831, 0, 0.7469], ["Au", "2d", 0, 0.5, 0.5], ["Au", "4i", 0.3334, 0, 0.0014], ["Au", "4i", 0.4169, 0, 0.7474]], "relaxed_in": "r²SCAN", "starting_structure": "a calculated one from the Alexandria database"}, "values": {"mean_charges_e": {"Pd": 0.0, "Cu": 0.4, "Au": -0.16}, "charges_of_unlike_sites_e": {"Au1": -0.21, "Au2": -0.15, "Au3": -0.15}, "mean_basin_volumes_Å3": {"Pd": 15.2, "Cu": 11.3, "Au": 17.4}}, "ground_state": {"method": "r²SCAN", "program": "our DFT code", "energy_above_hull_meV_per_atom": 25, "magnetic_order": "none"}, "notes_on_the_results": {"notes": ["The remaining notes are on the crystal's structure and ground state.", "Another structure of this formula, one from Alexandria in space group C2/m too but with its atoms arranged differently, lies 8 meV per atom below the crystal."]}, "run_times": {"this_property": ["Our DFT code, r²SCAN single point with Bader charges (12 atoms, 525 k-points): 33 s on 16 vCPUs (Intel Xeon)."]}}